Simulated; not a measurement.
{"formula": "Zn4O3S", "space_group": "I-42m", "property": "large polarons", "method": {"name": "r²SCAN, by Fröhlich's model and Feynman's solution of it, from the band masses, the Born charges and the vibrations at Γ", "program": "dft", "known_error": "In our tests on six simple semiconductors and halides, the electrons' coupling lay within 20% of the value that follows from measurements in five (listed by Devreese, arXiv:cond-mat/0004497) and was half of it in CuCl (whose measured phonon we took from memory), and holes, edges of d or f bands and compounds of Pb, Bi or Po weren't tested."}, "notes": ["Masses are in electron masses, at the polar phonons' energy from each band edge, and α is the Fröhlich coupling. The model leaves out short-range forces, which can trap a carrier whatever its α.", "The remaining notes are on the crystal's structure and ground state.", "The gap of an oxide of Zn, Cd, In or tetravalent Sn in r²SCAN is often half the real one."], "caution": "Some of these results are doubtful; see the notes after them.", "structure": {"cell": {"a": 4.782, "c": 9.38}, "sites": [["Zn", "8i", 0.2231, 0.2231, 0.1367], ["O", "2a", 0, 0, 0], ["O", "4d", 0, 0.5, 0.25], ["S", "2b", 0, 0, 0.5]], "relaxed_in": "r²SCAN", "starting_structure": "a calculated one from the Open Quantum Materials Database"}, "values": {"electron_frohlich_coupling": 0.65, "electron_polaron_binding_meV": 40, "electron_polaron_mass_m_e": 0.21, "hole_frohlich_coupling": 1.82, "hole_polaron_binding_meV": 115, "hole_polaron_mass_m_e": 2.4, "mean_longitudinal_polar_phonon_meV": 61}, "ground_state": {"method": "r²SCAN", "program": "dft", "energy_above_hull_meV_per_atom": 68, "magnetic_order": "none"}, "notes_on_the_results": {"notes": ["ε∞ is 4.90 and ε₀ is 9.75, and 1/ε∞ − 1/ε₀, as a mean over directions, is 0.101. The longitudinal polar modes that screen most lie between 45 and 65 meV.", "Electrons, at Γ: the conductivity mass is 0.18, and α uses ⟨√m⟩² = 0.18. Summed over the polar modes, α is 0.65, and with a mean phonon of 61 meV the length √(ħ/2mω) is 18.3 Å. The polaron is bound by 40.3 meV, and its mass is 0.21.", "Holes, at Γ: the conductivity mass is 1.7, and α uses ⟨√m⟩² = 1.5, over 3 bands. Summed over the polar modes, α is 1.82, and with a mean phonon of 61 meV the length √(ħ/2mω) is 6.5 Å. The polaron is bound by 115 meV, and its mass is 2.4. The bands' mixing, which is left out, would make the polaron heavier. By direction and band, the masses run from about 0.20 to 4.7 or more, so one mass stands for them only roughly.", "With so narrow a calculated gap, ε∞ and a light band's mass can be far off, and the polarons' values with them."]}, "run_times": {"this_property": ["r²SCAN DFPT Γ-point phonons, permittivity and Born charges with their ground state (8 atoms, 200 k-points, further k-points of its own for the field's response): 33 s on 16 vCPUs (AMD EPYC).", "r²SCAN single point with band energies (8 atoms, 5×5×5 k-mesh, bands at 49 k-points): 8 s on 4 vCPUs (AMD EPYC).", "Together these used 9.3 vCPU-minutes."]}}